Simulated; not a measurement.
{"formula": "KTbS2", "space_group": "R-3m", "property": "Seebeck coefficient against doping and temperature", "of": {"carriers": "electrons"}, "method": {"name": "Boltzmann equation at a constant relaxation time, on HSE06's bands without spin–orbit coupling, as our own script fitted them to its levels and r²SCAN's", "program": "Our DFT code and BoltzTraP2 26.3.1", "known_error": "In our only tests with gaps over 1 eV in r²SCAN, on three oxides and TiCoSb, whose gaps reach 2.2 eV, it fell short of all 14 measured coefficients, typically by a third. Those tests were with spin–orbit coupling."}, "notes": ["BoltzTraP2 interpolated the bands from 265 k-points that symmetry leaves distinct, and misses further points near the edges by about 1 meV.", "Each mass is that of one parabolic band with as many electrons and the same conductivity or Seebeck coefficient.", "The values without an axis are for grains of all orientations side by side.", "While one sign of carrier conducts, the coefficient depends on how the relaxation time changes with energy, and not on its length. The second set of values has scattering in proportion to the density of states, which in doped crystals missed measurements by more, nearly always falling short, and sometimes had the wrong sign.", "The highest power factor is sought among the dopings of 10¹⁷ to 10²¹ per cm³ that give the coefficient the carriers' own sign, and leave the Fermi level within 0.5 eV of the gap.", "Doping only moves the Fermi level in the static crystal's bands, which is crude at 10²¹ per cm³. Phonon drag and polarons are left out, and whether the crystal can be so doped or so heated isn't calculated.", "The remaining notes are on the crystal's structure and ground state.", "Tb is calculated as trivalent, with its 4f electrons held in the core, so their moment and levels are left out. Its PAW file is pslibrary's, regenerated with an added f projector that was set by agreement with VASP.", "The gap in r²SCAN+rVV10 is usually too narrow, but the 4f levels that are left out, above all Pr's and Tb's, can really lie inside a wide gap, and make the real one narrower still."], "caution": "Some of these results are doubtful; see the notes after them.", "structure": {"cell": {"a": 4.037, "c": 21.801}, "sites": [["K", "3a", 0, 0, 0], ["Tb", "3b", 0, 0, 0.5], ["S", "6c", 0, 0, 0.2351]], "relaxed_in": "r²SCAN+rVV10", "starting_structure": "a measured one from the Crystallography Open Database"}, "values": {"net_doping_per_cm3": [1e+18, 1e+19, 1e+20, 1e+21], "seebeck_coefficient_microvolt_per_K": {"300 K": [-531, -334, -152, -42], "600 K": [-622, -425, -233, -82], "900 K": [-677, -479, -284, -116]}, "seebeck_coefficient_with_scattering_by_density_of_states_microvolt_per_K": {"300 K": [-480, -286, -114, -22], "600 K": [-572, -374, -186, -47], "900 K": [-624, -426, -232, -72]}, "seebeck_coefficient_by_axis_microvolt_per_K": {"a": {"300 K": [-532, -335, -153, -43], "600 K": [-624, -426, -235, -85], "900 K": [-681, -483, -288, -122]}, "c": {"300 K": [-529, -332, -150, -37], "600 K": [-617, -419, -227, -70], "900 K": [-665, -467, -271, -94]}}, "conductivity_over_relaxation_time_1e18_per_ohm_m_s": {"300 K": [0.053, 0.53, 5.2, 47], "600 K": [0.051, 0.51, 5.0, 46], "900 K": [0.049, 0.49, 4.8, 45]}, "conductivity_over_relaxation_time_by_axis_1e18_per_ohm_m_s": {"a": {"300 K": [0.059, 0.59, 5.9, 54], "600 K": [0.058, 0.58, 5.7, 54], "900 K": [0.056, 0.56, 5.6, 53]}, "c": {"300 K": [0.04, 0.39, 3.8, 32], "600 K": [0.037, 0.37, 3.6, 31], "900 K": [0.034, 0.34, 3.4, 28]}}, "fermi_level_above_the_conduction_band_bottom_eV": {"300 K": [-0.1, -0.03, 0.05, 0.25], "600 K": [-0.25, -0.12, 0.01, 0.24], "900 K": [-0.42, -0.24, -0.05, 0.23]}, "conductivity_mass_in_electron_masses": {"300 K": [0.53, 0.53, 0.54, 0.6], "600 K": [0.55, 0.56, 0.56, 0.61], "900 K": [0.58, 0.58, 0.58, 0.62]}, "seebeck_mass_in_electron_masses": {"300 K": [1.3, 1.3, 1.3, 1.4], "600 K": [1.4, 1.4, 1.4, 1.4], "900 K": [1.4, 1.4, 1.4, 1.4]}, "highest_power_factor_over_relaxation_time_1e10_W_per_m_K2_s": {"300 K": 12, "600 K": 34, "900 K": 62}, "doping_at_that_power_factor_per_cm3": {"300 K": 1e+20, "600 K": 4e+20, "900 K": 8e+20}, "seebeck_coefficient_at_that_power_factor_microvolt_per_K": {"300 K": -130, "600 K": -132, "900 K": -132}, "gap_of_these_bands_eV": 3.19}, "ground_state": {"method": "r²SCAN+rVV10", "program": "our DFT code", "energy_above_hull_meV_per_atom": 0, "magnetic_order_without_4f_moments": "none"}, "notes_on_the_results": {"notes": ["The bands are r²SCAN's, corrected by a fit to HSE06's own levels at 58 k-points. Near the edges the fit misses a point that is left out of it by about 1 meV, on average.", "The bands have a gap of 3.19 eV, against a gap of 2.64 eV in r²SCAN. The 4f electrons of Tb are held in the core. That leaves out their moments, which would scatter the carriers, and their levels, which may lie in the gap and trap them.", "Within 0.3 eV of their bottom, the conduction bands have minima at the zone-boundary point k = (0, 0.5, 1) (3 valleys). Here k is in the reciprocal axes of the conventional cell. Valleys with a barrier of under 15 meV between them count as one.", "These bands leave out spin–orbit coupling, which our DFT code can't give with the PAW files that we made to hold 4f in the core. It would change the coefficient wherever it splits or moves a band's edge. In VASP's r²SCAN, the bands have a gap of 2.61 eV with it, and a gap of 2.67 eV without."]}, "run_times": {"this_property": ["Our DFT code, r²SCAN single point, 2 runs (4 atoms): 6 s (108 k-points) and 8 s (400 k-points) on 4 vCPUs (AMD EPYC).", "Our DFT code, r²SCAN single point with band energies, 7 runs (4 atoms, 108 k-points): from 5 s (bands at 8 k-points) to 11 s (bands at 133 k-points) on 4 vCPUs, summing to 56 s.", "Gaussian-process model of a hybrid's correction to the bands, 3 runs: 1 to 2 s each on 4 vCPUs (Intel Xeon), summing to 4 s.", "Our DFT code, HSE06 single point with band energies, 2 runs (4 atoms, 50 k-points, light settings): 53 s (bands at 20 k-points) and 66 s (bands at 28 k-points) on 16 vCPUs (AMD EPYC).", "BoltzTraP2, band interpolation and Boltzmann transport (4 atoms, 4 bands, 265 irreducible k-points): 5 s on 4 vCPUs (Intel Xeon).", "BoltzTraP2, band interpolation and search for valleys (4 atoms, 4 bands, 265 irreducible k-points): 4 s on 4 vCPUs (Intel Xeon).", "Together these used 37 vCPU-minutes."]}}